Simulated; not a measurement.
{"property": "hyperfine couplings of a paramagnetic defect, as ESR and ENDOR would see them", "host": "diamond", "formula": "C", "defect": "Au on a site of C", "symbol": "Au_C", "charge": 2, "spin_S": "1/2", "method": "Every coupling is calculated by DFT, and not measured, in the plane-wave PAW program VASP 6.6.1 (a patched build), with the tensors as in Szász, Hornos, Marsman and Gali (Phys. Rev. B 88, 075202). Each is under its method's name: the screened hybrid HSE06; DD-PBE0, an unscreened hybrid with a share of 1/ε∞ = 0.173 of exact exchange (with ε∞ from r²SCAN in our DFT code); the meta-GGA r²SCAN; or the GGA PBEsol. With less exact exchange a trapped carrier tends to spread further. The cell has 216 sites, on r²SCAN's lattice from our DFT code, with the Γ point alone, a cutoff of 400 eV and the PAW files Au and C. The starting structure and the spin came from an earlier search over sites, shapes and spins, in r²SCAN and HSE06 in our DFT code. HSE06 relaxed it at that spin, aiming at forces under 0.05 eV/Å. Each method was then made self-consistent at that one structure and spin, from HSE06's orbitals. The contact term includes VASP's perturbative term for the core's polarisation at Au and C, which VASP finds with a GGA's potential in every method. No quadrupole coupling is given for Au, as the field gradient there depends too much on the PAW file or on spin–orbit coupling. The calculation is scalar-relativistic, with no spin–orbit coupling, and so has no g shift and no orbital term. It has no vibrations either. Nuclear spins, moments and abundances are from EasySpin's table, after Stone (IAEA INDC(NDS)-0658 and 0650).", "lab_check": "For transition-metal guests' own nuclei, the method missed its check against 28 measured couplings: HSE06's median error in a coupling's size was 39%, with 8 within 30%. DD-PBE0's was 39%, r²SCAN's 51% and PBEsol's 48%. Even the 16 d³ and d⁵ ions of V to Fe, which have little orbital moment, were all too small in size in HSE06, by 30 to 57%. The 5 d⁷ and d⁸ ions of Co, Ni and Cu, whose orbital term is left out, were all too large, by 15 to 216%. For nuclei other than transition-metal guests' own, the method passed its check against 73 measured couplings of 45 centres: HSE06's median error in a coupling's size was 7%, with 65 within 30%. DD-PBE0's was 7%, r²SCAN's 10% and PBEsol's 19%. HSE06's median error in 16 measured quadrupole couplings' sizes was 8%, and 58 of 71 centres had the point group of their source's model. Signs weren't checked, and many of the measured values were read from abstracts or from others' tables. Another 8 measured centres have no finished calculation.", "known_error": "In tests in HSE06 on a few centres, the largest coupling of the atom with the most spin changed by up to 7% in a cell twice as large (5 centres, in SiC, AlN, Si₃N₄ and HfO₂), by up to 3% with a higher cutoff and finer grids (9 centres), and by under 1% when relaxed further (10). In the first two of those tests, weaker couplings changed by up to 11% and 6%. All of those were at the Γ point. For five more centres in smaller cells of InGaZnO₄, In₂O₃ and ZnO, three of them at a mean-value point, the higher cutoff and finer grids changed none by over 4%. In narrower gaps the spin reaches further, and the errors are larger: for Se⁺ in Si, in PBEsol, 512 sites on a mesh changed the nearest Si's coupling by about 20%, and a weaker one by over a factor of two. Each PAW file was tested on a few small radicals or free ions, against all-electron X2C in PySCF in the same functional, with the coupling's operator by our own code. Each isotope below has VASP's error in a for the worst test with s-like spin, and for the worst with pure p or d spin, whose a comes from polarisation alone, where there was such a test. Those errors are percentages of the all-electron HSE06 value, and a positive one lies on the side away from zero. With p or d spin, much of r²SCAN's and PBEsol's difference from HSE06 in a is this error in the core's treatment, so b and the atoms' spins compare the functionals more fairly. The field gradients weren't tested in that way. Quadrupole couplings of B, Zn, Ga, Ge and In may be somewhat off. Searching 47 defects again, with three times the random moves, found a state that was over 0.1 eV lower at 5 of their 154 stable charges (3%), all in oxides.", "definitions": "Couplings are for H = S·A·I, with the state's whole spin S, and include the sign of the isotope's magnetic moment. The isotropic part a is the contact term. The axial part b is half of the dipolar principal value of largest size, so an axial tensor has a + 2b along its axis and a − b across it. At g = 2, 28.0 MHz splits a line by 1 mT. Vzz is the electric field gradient's principal value of largest size, and η is |Vxx − Vyy|/|Vzz|. In the methods other than HSE06, b and Vzz are from the principal values whose axes lie nearest to HSE06's. An atom's spin is the net spin, in electrons, of all the space that is nearer to it than to any other atom, so a vacancy's is shared among its neighbours. The parts by angular momentum are those within its PAW sphere, which misses much of a diffuse orbital and can take in some of a neighbour's. Places are in Å from the defect's middle. They and the axes are in the Cartesian frame of the primitive cell below. A small v is a vacancy.", "notes": ["Spin lies in the d shell of Au. Except in high-spin d⁵ and octahedral d³, the missing orbital term can change its couplings by up to a factor of three, or even their sign."], "structure_in_HSE06": {"in_words": "One Au lies on a 4-fold site of C, with 7 C at 1.89 to 2.54 Å.", "atoms_as_element_x_y_z_spin": ["Au 0.00 0.00 0.00 0.16", "C 1.10 -1.09 -1.09 0.41", "C -1.14 1.14 -1.00 0.04", "C -1.14 -1.00 1.14 0.04", "C 1.00 1.14 1.14 0.04"]}, "spin_on_all_atoms_by_element": {"HSE06": {"Au": 0.16, "C": 0.84}, "DD-PBE0": {"Au": 0.16, "C": 0.84}, "r²SCAN": {"Au": 0.16, "C": 0.84}, "PBEsol": {"Au": 0.17, "C": 0.83}}, "isotopes": {"¹⁹⁷Au": {"I": "3/2", "γ/2π_MHz/T": 0.741, "Q_barn": 0.547, "natural_abundance_percent": 100.0, "tests_on_radicals": {"with pure d spin": {"all_electron_a_in_HSE06_MHz": -179, "VASP's_error_percent": {"HSE06": -9, "PBEsol": 14}}, "with s-like spin": {"all_electron_a_in_HSE06_MHz": 2786, "VASP's_error_percent": {"HSE06": 5, "r²SCAN": 8, "PBEsol": 12}}, "VASP's_error_in_b_in_HSE06_percent": 25}}, "¹³C": {"I": "1/2", "γ/2π_MHz/T": 10.708, "natural_abundance_percent": 1.07, "tests_on_radicals": {"with s-like spin": {"all_electron_a_in_HSE06_MHz": 288, "VASP's_error_percent": {"HSE06": 1, "r²SCAN": 9, "PBEsol": 5}}, "with pure p spin": {"all_electron_a_in_HSE06_MHz": 83.2, "VASP's_error_percent": {"HSE06": 5, "r²SCAN": 40, "PBEsol": 19}}, "VASP's_error_in_b_in_HSE06_percent": 3}}}, "about_the_shells": "No symmetry was imposed on the runs. The approximate point group has those of the crystal's operations that keep the nearby atoms within 0.07 Å (0.2 Å in a flexible network, if its bonds match), and the main spins and their couplings within 15%, in HSE06 or on a mesh if one was run. Spins and tensors are averaged over it, since the supercell and its k-point often have less symmetry than the defect. Where they split like nuclei by more than that, the group found is too low. A shell is the nuclei of one element that lie about as far from the defect's middle and whose principal values match within about 5% of the largest, by symmetry or by chance. Its values are their mean, and its place, neighbours and axis are those of one of them. Only the defect's own atoms, those with the most spin and the most strongly coupled are given, and none that lies nearly as close to the defect's image in the next cell. The values are for one frozen structure, whose spin can be gathered on fewer atoms than ESR finds. A real centre that hops or tunnels between like distortions shows their average, and one on another of the host's sites may differ.", "approximate_point_group": "C3v", "shells": [{"nucleus": "¹⁹⁷Au", "count": 1, "role": "the defect's own", "place_Å": "0.00 0.00 0.00", "from_the_nearest_atom_with_the_most_spin_Å": 1.89, "neighbours": "7 C at 1.89 to 2.54 Å", "spin_on_each_atom": {"HSE06": 0.16, "DD-PBE0": 0.163, "r²SCAN": 0.159, "PBEsol": 0.165}, "spin_in_its_sphere_in_HSE06": {"s": -0.001, "p": 0.158, "d": 0.071}, "isotropic_a_MHz": {"HSE06": -40.0, "DD-PBE0": -31.4, "r²SCAN": -48.9, "PBEsol": -3.2}, "core's_part_of_a_in_HSE06_MHz": -6.11, "axial_b_MHz": {"HSE06": 39.3, "DD-PBE0": 38.7, "r²SCAN": 37.0, "PBEsol": 36.3}, "principal_values_in_HSE06_MHz": [-79.3, -79.3, 38.7], "axis_of_b_in_HSE06": "0.58 -0.58 -0.58"}, {"nucleus": "¹³C", "count": 1, "role": "the one with the most spin in HSE06", "place_Å": "1.10 -1.09 -1.09", "neighbours": "3 C at 1.50 Å and 1 Au at 1.89 Å", "spin_on_each_atom": {"HSE06": 0.412, "DD-PBE0": 0.398, "r²SCAN": 0.408, "PBEsol": 0.349}, "spin_in_its_sphere_in_HSE06": {"s": 0.018, "p": 0.279}, "isotropic_a_MHz": {"HSE06": 67.3, "DD-PBE0": 59.1, "r²SCAN": 96.4, "PBEsol": 38.9}, "core's_part_of_a_in_HSE06_MHz": -63.3, "axial_b_MHz": {"HSE06": 52.0, "DD-PBE0": 50.5, "r²SCAN": 53.4, "PBEsol": 44.3}, "principal_values_in_HSE06_MHz": [171, 15.3, 15.3], "axis_of_b_in_HSE06": "-0.58 0.58 0.58"}, {"nucleus": "¹³C", "count": 3, "place_Å": "0.86 -2.68 -2.67", "from_the_nearest_atom_with_the_most_spin_Å": 2.25, "neighbours": "4 C at 1.52 to 1.55 Å", "spin_on_each_atom": {"HSE06": 0.037, "DD-PBE0": 0.037, "r²SCAN": 0.037, "PBEsol": 0.036}, "spin_in_its_sphere_in_HSE06": {"s": 0.005, "p": 0.023}, "isotropic_a_MHz": {"HSE06": 32.4, "DD-PBE0": 31.4, "r²SCAN": 35.4, "PBEsol": 28.9}, "core's_part_of_a_in_HSE06_MHz": -4.42, "axial_b_MHz": {"HSE06": 4.9, "DD-PBE0": 4.86, "r²SCAN": 4.98, "PBEsol": 4.69}, "principal_values_in_HSE06_MHz": [42.2, 27.6, 27.3], "axis_of_b_in_HSE06": "-0.45 0.63 0.63"}, {"nucleus": "¹³C", "count": 3, "place_Å": "1.80 -1.80 0.03", "from_the_nearest_atom_with_the_most_spin_Å": 1.5, "neighbours": "4 C at 1.50 to 1.56 Å and 1 Au at 2.54 Å", "spin_on_each_atom": {"HSE06": 0.002, "DD-PBE0": 0.004, "r²SCAN": 0.0, "PBEsol": 0.01}, "spin_in_its_sphere_in_HSE06": {"s": -0.003, "p": -0.007}, "isotropic_a_MHz": {"HSE06": -18.9, "DD-PBE0": -17.2, "r²SCAN": -18.2, "PBEsol": -12.3}, "core's_part_of_a_in_HSE06_MHz": 1.11, "axial_b_MHz": {"HSE06": 1.65, "DD-PBE0": 1.68, "r²SCAN": 1.65, "PBEsol": 1.78}, "principal_values_in_HSE06_MHz": [-21.2, -19.9, -15.6], "axis_of_b_in_HSE06": "0.61 -0.61 -0.51"}, {"nucleus": "¹³C", "count": 3, "place_Å": "-1.14 1.14 -1.00", "from_the_nearest_atom_with_the_most_spin_Å": 3.16, "neighbours": "3 C at 1.48 to 1.51 Å and 1 Au at 1.90 Å", "spin_on_each_atom": {"HSE06": 0.041, "DD-PBE0": 0.041, "r²SCAN": 0.042, "PBEsol": 0.041}, "spin_in_its_sphere_in_HSE06": {"s": 0.001, "p": 0.023}, "isotropic_a_MHz": {"HSE06": 3.39, "DD-PBE0": 3.08, "r²SCAN": 7.18, "PBEsol": 2.32}, "core's_part_of_a_in_HSE06_MHz": -5.51, "axial_b_MHz": {"HSE06": 5.22, "DD-PBE0": 5.23, "r²SCAN": 5.54, "PBEsol": 5.08}, "principal_values_in_HSE06_MHz": [13.8, -2.01, -1.66], "axis_of_b_in_HSE06": "-0.69 0.69 -0.20"}, {"nucleus": "¹³C", "count": 3, "place_Å": "-2.76 2.76 -0.85", "from_the_nearest_atom_with_the_most_spin_Å": 5.46, "neighbours": "4 C at 1.52 to 1.54 Å", "spin_on_each_atom": {"HSE06": 0.009, "DD-PBE0": 0.009, "r²SCAN": 0.01, "PBEsol": 0.01}, "spin_in_its_sphere_in_HSE06": {"s": 0.001, "p": 0.006}, "isotropic_a_MHz": {"HSE06": 8.04, "DD-PBE0": 8.01, "r²SCAN": 9.43, "PBEsol": 8.1}, "core's_part_of_a_in_HSE06_MHz": -1.16, "axial_b_MHz": {"HSE06": 1.33, "DD-PBE0": 1.34, "r²SCAN": 1.42, "PBEsol": 1.4}, "principal_values_in_HSE06_MHz": [10.7, 6.78, 6.63], "axis_of_b_in_HSE06": "0.66 -0.66 0.35"}, {"nucleus": "¹³C", "count": 3, "place_Å": "-0.05 -3.54 -3.53", "from_the_nearest_atom_with_the_most_spin_Å": 3.64, "neighbours": "4 C at 1.52 to 1.54 Å", "spin_on_each_atom": {"HSE06": 0.01, "DD-PBE0": 0.01, "r²SCAN": 0.011, "PBEsol": 0.01}, "spin_in_its_sphere_in_HSE06": {"s": 0.001, "p": 0.006}, "isotropic_a_MHz": {"HSE06": 7.58, "DD-PBE0": 7.42, "r²SCAN": 8.67, "PBEsol": 6.94}, "core's_part_of_a_in_HSE06_MHz": -1.26, "axial_b_MHz": {"HSE06": 1.55, "DD-PBE0": 1.55, "r²SCAN": 1.66, "PBEsol": 1.55}, "principal_values_in_HSE06_MHz": [10.7, 6.08, 5.98], "axis_of_b_in_HSE06": "0.38 0.65 0.65"}, {"nucleus": "¹³C", "count": 6, "place_Å": "2.64 -0.84 0.93", "from_the_nearest_atom_with_the_most_spin_Å": 2.56, "neighbours": "4 C at 1.53 to 1.57 Å", "spin_on_each_atom": {"HSE06": 0.008, "DD-PBE0": 0.008, "r²SCAN": 0.009, "PBEsol": 0.008}, "spin_in_its_sphere_in_HSE06": {"s": 0.001, "p": 0.006}, "isotropic_a_MHz": {"HSE06": 5.19, "DD-PBE0": 4.9, "r²SCAN": 6.11, "PBEsol": 3.96}, "core's_part_of_a_in_HSE06_MHz": -1.13, "axial_b_MHz": {"HSE06": 1.25, "DD-PBE0": 1.24, "r²SCAN": 1.28, "PBEsol": 1.15}, "principal_values_in_HSE06_MHz": [7.69, 4.17, 3.69], "axis_of_b_in_HSE06": "0.62 0.52 0.59"}], "agreement_between_methods": {"about": "Each is against HSE06. The overlap is 1 − Σ|s − s′|/Σ(|s| + |s′|) over all atoms, and is 1 where their spins are the same. The counts and the mean are over the shells above that have a principal value of 5 MHz or more in HSE06, and the mean is of the changes' sizes, in the principal value whose axis lies nearest to that of HSE06's largest.", "DD-PBE0": {"overlap_of_the_atoms'_spins": 0.99, "shells_with_the_same_sign_of_a": "8 of 8", "same_strongest_shell": true, "mean_change_in_the_largest_principal_value_percent": 4}, "r²SCAN": {"overlap_of_the_atoms'_spins": 0.98, "shells_with_the_same_sign_of_a": "8 of 8", "same_strongest_shell": true, "mean_change_in_the_largest_principal_value_percent": 14}, "PBEsol": {"overlap_of_the_atoms'_spins": 0.93, "shells_with_the_same_sign_of_a": "8 of 8", "same_strongest_shell": true, "mean_change_in_the_largest_principal_value_percent": 19}}, "host_crystal": {"space_group": "Fd-3m", "primitive_cell_Å": ["0.0000 1.7799 -1.7799", "-1.7799 -1.7799 0.0000", "0.0000 1.7799 1.7799"], "supercell_matrix": [[-3, 0, 3], [-3, 0, -3], [-3, -6, -3]], "nearest_image_Å": 10.7}, "run_times": ["a rough start in PBEsol or PBEsol+U, an HSE06 relaxation, and the couplings in HSE06 and then in the three other methods, in VASP (216 atoms): 1,696 s on 16 vCPUs (Intel Xeon)."]}